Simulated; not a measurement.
{"formula": "La3Ag3Bi4", "space_group": "I-43d", "property": "electric field gradients and quadrupole couplings", "method": {"name": "r²SCAN+rVV10", "program": "dft", "known_error": "In our tests on 74 crystals, 83 quadrupole couplings of various elements lay typically 10% from the measured ones, and within 25% four times in five, though small ones can be far off."}, "notes": ["The gradients are for atoms at rest. Vzz is the tensor's principal value of largest size. A coupling is the size of eQVzz/h, for the isotope's tabulated quadrupole moment Q (Stone, IAEA, INDC(NDS)-0833, 2021, and for Bi arXiv:2503.19488). The gradients are calculated with harder PAW data than usual, which can change the gradients at elements other than Bi by about a tenth.", "Spin–orbit coupling is left out, which can move the gradients at and beside Bi. In our tests it moved some heavy elements' by next to nothing, and Bi's in Bi₂Se₃ by over half.", "The remaining notes are on the crystal's structure and ground state.", "The ground state's band edges weren't searched for again with spin–orbit coupling, so its gap with that may be too wide. The ground state's two gaps alone don't show whether spin–orbit coupling has inverted the bands.", "With spin–orbit coupling a gap in r²SCAN+rVV10 is usually too narrow, unless the bands are inverted, so it needn't be nearer the real one than the gap without."], "caution": "The crystal's structure or ground state is in some doubt; see the notes after the results.", "values": {"sites": {"La": {"Vzz_1e21_V_per_m2": 2.81, "asymmetry": 0.0, "isotope": "139La", "quadrupole_coupling_size_MHz": 14.0, "highest_NQR_line_MHz": 3.0}, "Ag": {"Vzz_1e21_V_per_m2": -2.49, "asymmetry": 0.0}, "Bi": {"Vzz_1e21_V_per_m2": -37.0, "asymmetry": 0.0, "Vzz_axis": "along ⟨111⟩", "isotope": "209Bi", "quadrupole_coupling_size_MHz": 377, "highest_NQR_line_MHz": 62.9}}}, "structure": {"cell": {"a": 10.351}, "sites": [["La", "12a", 0.375, 0, 0.25], ["Ag", "12b", 0.875, 0, 0.25], ["Bi", "16c", 0.085, 0.085, 0.085]], "relaxed_in": "r²SCAN+rVV10", "starting_structure": "a calculated one from the Alexandria database"}, "ground_state": {"method": "r²SCAN+rVV10", "program": "dft", "energy_above_hull_meV_per_atom": 38, "magnetic_order": "none"}, "notes_on_the_results": {"notes": ["Among the atoms of Bi, Vzz lies along 4 different directions.", "By Löwdin's projections, Bi's p orbital along the axis of Vzz holds 1.35 electrons, and the two across it 1.21 each on average. These counts move charge from anions to cations, so they compare only between sites with like neighbours, and to about 0.03 electron. In our tests an imbalance of under 0.2 electron followed the gradient poorly.", "The remaining notes are on the crystal's structure and ground state.", "At its size, the gap in r²SCAN+rVV10 is typically 20 to 40% too narrow, by our tests, and can be under half the real one."]}, "run_times": {"this_property": ["r²SCAN+rVV10 single point with electric field gradients (20 atoms, 5×5×5 k-mesh, 800 eV cutoff): 2.7 min on 4 vCPUs (AMD EPYC).", "r²SCAN+rVV10 single point (20 atoms, 5×5×5 k-mesh): 76 s on 4 vCPUs (AMD EPYC).", "Together these used 16 vCPU-minutes."]}}